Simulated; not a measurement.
{"formula": "Li4ZrTiO6", "space_group": "C2", "property": "effective masses", "method": {"name": "r²SCAN without spin–orbit coupling or phonons, as the bare bands' conductivity masses, averaged over each edge's carriers at 300 K", "program": "The DFT code and BoltzTraP2 26.3.1", "known_error": "In our tests against HSE06 with spin–orbit coupling, r²SCAN's mean masses were 8% off for the electrons of 12 semiconductors and 13% off for the holes of nine, which were mostly too light."}, "notes": ["A carrier's mass is the harmonic mean over directions.", "The distance to the next band is the least at one k-point, among the states within 0.1 eV of the edge.", "Coordinates of k are in the reciprocal axes of the conventional cell.", "The remaining notes are on the crystal's structure and ground state.", "In a wide-gap oxide of Ti, V, Nb, Ta, Mo or W, the gap in r²SCAN is typically 0 to 15% below the measured edge of absorption, by our tests."], "values": {"electron_mass_mₑ": 2.2, "electron_masses_by_direction_mₑ": {"at 9° from [101]": 1.9, "along b": 1.9, "at 10° from [10−1]": 3.4}, "electron_density_of_states_mass_mₑ": 2.6, "effective_density_of_conduction_states_at_300_K_per_cm3": 1.1e+20, "conduction_bottom_at": "zone-boundary point k = (0, 1, 0)", "distance_to_the_next_conduction_band_eV": 0.16, "hole_mass_mₑ": 2.2, "hole_masses_by_direction_mₑ": {"at 8° from c": 1.2, "at 8° from the normal to the bc plane": 3.1, "along b": 4.0}, "hole_density_of_states_mass_mₑ": 6.1, "effective_density_of_valence_states_at_300_K_per_cm3": 3.8e+20, "valence_top_at": "near k = (0.24, 0.19, −0.07)", "distance_to_the_next_valence_band_eV": 0.0}, "structure": {"cell": {"a": 5.229, "b": 9.084, "c": 5.127, "beta": 109.44}, "sites": [["Li", "2a", 0, 0, 0], ["Li", "2a", 0, 0.3149, 0], ["Li", "2a", 0, 0.6879, 0], ["Li", "2b", 0, 0.1654, 0.5], ["Zr", "2b", 0, 0.4992, 0.5], ["Ti", "2b", 0, 0.834, 0.5], ["O", "4c", 0.2226, 0.6719, 0.7354], ["O", "4c", 0.2364, 0.837, 0.2709], ["O", "4c", 0.2385, 0.982, 0.7298]], "relaxed_in": "r²SCAN", "starting_structure": "a calculated one from the Open Quantum Materials Database"}, "ground_state": {"method": "r²SCAN", "program": "dft", "energy_above_hull_meV_per_atom": 22, "magnetic_order": "none"}, "run_times": {"this_property": ["r²SCAN single point with band energies, 5 runs (12 atoms, 100 k-points): from 4 s (bands at 260 k-points) to 19 s (bands at 287 k-points) on 16 vCPUs, summing to 58 s.", "r²SCAN single point with band energies (12 atoms, 100 k-points, bands at 1 k-point): 9 s on 4 vCPUs (Intel Xeon).", "BoltzTraP2, band interpolation and Boltzmann transport (12 atoms, 7 bands, 657 irreducible k-points): 13 s on 4 vCPUs (AMD EPYC).", "Together these used 17 vCPU-minutes."]}}